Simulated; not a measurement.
{"formula": "MgV2O6", "space_group": "Pbcn", "property": "point defect", "of": {"defect": "N on O's site", "site": ["O", "8d", 0.2464, 0.3617, 0.4021]}, "method": {"name": "HSE06 supercell at one k-point, with the atoms held where r²SCAN left them after a search in PBEsol, and corrected for its size", "program": "VASP 6.6.1, with our DFT code for the band gap and the permittivities, and pydefect 0.10.1 for the correction", "known_error": "Only two deep acceptors' levels were checked, which were 0.06 and 0.13 eV deeper than measured."}, "notes": ["The remaining notes are on the crystal's structure and ground state.", "A real form can lie above another if it is made at high pressure or temperature. DFT can also misrank two forms, as r²SCAN puts rutile above anatase, and hcp Co above bcc.", "In our tests on thirteen oxides of pentavalent V, the gap in r²SCAN was from 13% narrower than the measured one to 30% wider, and more often wider."], "caution": "Some of these results are doubtful; see the notes after them.", "structure": {"cell": {"a": 13.548, "b": 5.57, "c": 4.8}, "sites": [["Mg", "4c", 0, 0.1825, 0.25], ["V", "8d", 0.1624, 0.3154, 0.7452], ["O", "8d", 0.0837, 0.1219, 0.6022], ["O", "8d", 0.0986, 0.401, 0.0476], ["O", "8d", 0.2464, 0.3617, 0.4021]], "relaxed_in": "r²SCAN", "starting_structure": "a calculated one from the Materials Project"}, "values": {"host_band_gap_eV": 3.56, "stable_charges": [3, 2, 1, -1], "further_charges_may_be_stable": true, "transition_levels": [{"charges": "+3/+2", "above_valence_band_eV": 1.3, "below_conduction_band_eV": 2.26}, {"charges": "+2/+1", "above_valence_band_eV": 1.52, "below_conduction_band_eV": 2.04}, {"charges": "+1/-1", "above_valence_band_eV": 2.02, "below_conduction_band_eV": 1.54}]}, "ground_state": {"method": "r²SCAN", "program": "our DFT code", "energy_above_hull_meV_per_atom": 21, "magnetic_order": "none"}, "notes_on_the_results": {"notes": ["Charges from +3 to −1 were calculated, in a supercell of 144 atoms whose images lie 11.1 Å apart. There, at one mean-value k-point, away from Γ, VASP relaxed 15 defect structures with PBEsol, and then, with r²SCAN, the best at each charge that the defect held. A relaxation stops, often at its first step in the second functional, once it is predicted to gain under 4 meV more in the first or 8 meV in the second, and that gain is counted. One that runs out of steps may have up to 50 meV left. The size correction (after Kumagai and Oba) uses a static permittivity of 17 to 29 by axis. Of three sites it is on the one that is lowest at a charge of −1, by 0.09 and 0.22 eV in PBEsol. Its other charges were started only there, and on another site its levels may differ.", "VASP then ran HSE06 on five of the defect's structures and on the perfect cell, with the atoms held. Those are the states that were stable in r²SCAN or might become so, and the hybrid hasn't tested any other charge. The valence-band top is the perfect cell's highest level, moved by r²SCAN's step from its k-point to the true top, and the gap of 3.6 eV is HSE06's by our DFT code.", "As the Fermi level rises through the gap, the defect's charge goes from +3 to +2, then +1, then −1. (+3/+2) lies 1.30 eV above the valence-band top and 2.26 eV below the conduction-band bottom. (+2/+1) lies 1.52 eV above the valence-band top and 2.04 eV below the conduction-band bottom. (+1/−1) lies 2.02 eV above the valence-band top and 1.54 eV below the conduction-band bottom. It takes more than one electron at once (negative U), and there the charge 0 lies 0.23 eV higher.", "Counting from the valence-band top, the study from r²SCAN's energies, in the same gap, has (+3/+2) at 1.17 eV; (+2/+1) at 1.46 eV; (+1/−1) at 1.89 eV.", "At a charge of −1, it has 2 V at 1.74 to 1.93 Å, where O had 2 V at 1.75 to 2.02 Å. At a charge of +1, it has 1 O at 1.45 Å and 1 V at 2.19 Å, where O had 2 V at 1.75 to 2.02 Å (of which 1 V is now 2.03 Å away), and lies 0.6 Å off the site. At a charge of +2, with one unpaired electron and 52% of the atoms' spin on one N, it has 1 O at 1.35 Å, where O had 2 V at 1.75 to 2.02 Å (of which 2 V are now 2.06 to 2.24 Å away), and lies 0.6 Å off the site, and one O atom has moved 0.8 Å towards the defect's site. At a charge of +3, it has 1 O at 1.22 Å and 1 V at 2.20 Å, where O had 2 V at 1.75 to 2.02 Å (of which 1 V is now 2.19 Å away), and lies 0.8 Å off the site, and one O atom has moved 1.0 Å towards the defect's site.", "At a charge of +3, HSE06 leaves a force of 1.3 eV/Å, net of any in the perfect cell, on an atom, so that state might gain up to some tenths of an eV by relaxing.", "No charge more positive than +3 was calculated, though it may reach one, so a level may be missing. Only the nearest neighbours are listed, so longer bonds may be left out.", "The charge +2 is stable by only 0.11 eV, which is within this method's error, so it may not be stable at all. In such a compound of V, HSE06's gap may be too wide as well as too narrow, and the levels' depths err with it.", "The remaining notes are on the crystal's structure and ground state.", "The crystal lies 21 meV per atom above another structure of this formula, one built by analogy with a form of NiV₂O₆, in space group C2/c.", "Another structure of this formula, a measured one (COD 1522587) in space group C2/m, lies 8 meV per atom below the crystal."]}, "run_times": {"this_property": ["Our DFT code, r²SCAN single point (36 atoms, 24 k-points): 20 s on 4 vCPUs (AMD EPYC).", "Our DFT code, HSE06 single point with band energies (36 atoms, 24 k-points, bands at 2 k-points): 2.7 min on 16 vCPUs (AMD EPYC).", "Our DFT code, r²SCAN single point with band energies (36 atoms, 64 k-points, bands at 4 k-points): 12 s on 16 vCPUs (AMD EPYC).", "Our DFT code, r²SCAN DFPT Γ-point phonons, permittivity and Born charges with their ground state (36 atoms, 40 k-points, further k-points of its own for the field's response): 2.1 min on 16 vCPUs (AMD EPYC).", "pydefect, finite-size charge corrections, 20 runs: 2 to 4 s each on 4 vCPUs (AMD EPYC), summing to 55 s.", "Its runs, timed or not, include those on the perfect crystal, and the semilocal search for the defect's structures."]}}